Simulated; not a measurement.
{"formula": "LiSrNp2O8", "space_group": "C2/m", "property": "band gap", "method": {"name": "HSE06, without phonons or spin–orbit coupling", "program": "dft", "known_error": "We have no test on such magnets, and in our tests on four magnetic dioxides of actinides HSE06 missed the measured gap by 0.3 eV on average."}, "notes": ["The least direct gap is taken within one spin.", "HSE06 with spin–orbit coupling isn't set up here for magnets.", "Spin–orbit coupling, which is left out, splits a partly filled f shell, and may change this gap markedly.", "Coordinates of k are in the reciprocal axes of the conventional cell.", "The remaining notes are on the crystal's structure and ground state.", "A partly filled 5f shell has several states in r²SCAN, and a calculation can end in one that is up to 0.1 eV per atom above the lowest, with another gap and another ranking of the magnetic orders.", "The ground state's moments on neptunium are the spins alone, without the orbital moments that spin–orbit coupling brings. The real moments on neptunium, and their order, may be quite different, or they may vanish.", "r²SCAN can give a metal moments that are too large, or that the real one lacks, and can choose the wrong order."], "caution": "Some of these results are doubtful; see the notes after them.", "values": {"band_gap_eV": 2.29, "gap_type": "between opposite spins", "valence_top_at": "Γ", "conduction_bottom_at": "zone-boundary point k = (1, 0, 0)", "least_direct_gap_eV": 2.35, "least_direct_gap_at": "Γ", "band_gap_with_spin_orbit_eV": null, "sizes_of_the_largest_moments_within_atomic_spheres_μB": {"Np": 0.89}}, "structure": {"cell": {"a": 7.4, "b": 6.85, "c": 6.999, "beta": 92.57}, "sites": [["Li", "2a", 0, 0, 0], ["Sr", "2c", 0, 0, 0.5], ["Np", "4i", 0.4978, 0, 0.2424], ["O", "4i", 0.326, 0, 0.0145], ["O", "4i", 0.3315, 0, 0.5188], ["O", "8j", 0.0008, 0.2275, 0.2318]], "relaxed_in": "r²SCAN", "starting_structure": "a calculated one from the Alexandria database"}, "ground_state": {"method": "r²SCAN", "program": "dft", "energy_above_hull_meV_per_atom": 108, "band_gap_eV": 0.0, "band_gap_with_spin_orbit_eV": 0.0, "magnetic_order": "ferromagnetic", "kind_of_order_is_decided_in_this_method": false}, "notes_on_the_results": {"notes": ["The valence top is in the majority spin, and the conduction bottom in the other.", "HSE06's state is the lower of two that were found with the d or f orbitals filled differently, by 32 meV per atom.", "The structure was relaxed as a metal's, since r²SCAN leaves it no gap.", "The remaining notes are on the crystal's structure and ground state.", "The magnetic order is undecided, since the lowest states are too close to rank with confidence.", "The ground state's Fermi level lies about 0.1 eV above a gap of about 0.7 eV, with 1 electron between them for every 12 atoms, and about 0.1 eV below a gap of about 0.8 eV, with 1 hole between them for every 12 atoms. r²SCAN puts the filled 5f levels of neptunium too high and the empty ones too low, which can close a gap, and then makes its magnetic order unreliable. Such salts are usually insulators, so the real crystal may well have a gap."]}, "run_times": {"this_property": ["HSE06 single point with band energies, 3 runs (12 atoms, 96 k-points, spin-polarised): from 7.3 min (bands at 5 k-points) to 9.0 min (bands at 7 k-points) on 16 vCPUs (Intel Xeon), summing to 24 min.", "PBEsol+U single point, 2 runs (12 atoms, 18 k-points, spin-polarised): 28 to 32 s each on 4 vCPUs (Intel Xeon).", "PBEsol+U search for the lowest filling of the orbitals (12 atoms, 18 k-points, spin-polarised, light settings): 2.1 min on 4 vCPUs (Intel Xeon).", "Together these used 6.6 vCPU-hours."]}}